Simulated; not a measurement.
{"formula": "ZrNiSn", "space_group": "F-43m", "property": "the elastic constants, and the bulk, shear and Young's moduli", "method": {"name": "small strains, starting from the crystal as relaxed in LDA", "program": "our DFT code", "run_in": "LDA", "as_run": ["Our DFT code strained the relaxed crystal, in LDA."], "in_general": "The cell is strained slightly along each independent direction, its atoms are relaxed, and the elastic constants are read from the stresses, in the ground state's own method and magnetic order. The moduli are Hill's means for a dense polycrystal at 0 K. They say how a perfect crystal gives at first, and nothing of when it yields or breaks. Our DFT code, VASP or ABINIT gives the forces and stresses, and our own scripts fit the constants to them. Outside our DFT code they also relax the atoms, and they correct VASP's stress for its cutoff."}, "notes": ["Our DFT code strained the relaxed crystal, in LDA."], "structure": {"cell": {"a": 6.015}, "sites": [["Zr", "4a", 0, 0, 0], ["Ni", "4c", 0.25, 0.25, 0.25], ["Sn", "4b", 0.5, 0.5, 0.5]], "relaxed_in": "LDA", "starting_structure": "a calculated one from the Materials Project"}, "values": {"bulk_modulus_in_GPa": 145, "shear_modulus_in_GPa": 84, "Young's_modulus_in_GPa": 211}, "notes_on_the_results": {"notes": ["Elastic constants in GPa (atoms relaxed under strains of about 1%): C₁₁ = 276, C₁₂ = 79.2, C₄₄ = 75.4.", "A polycrystal, by Hill's mean: bulk modulus 145 GPa, shear modulus 83.8 GPa, Young's modulus 211 GPa, Poisson's ratio 0.26."]}, "run_times": {"this_calculation": ["Our DFT code, LDA relaxation in a fixed cell for the elastic constants, 2 runs (3 atoms, 1,024 k-points, 5 steps): 40 to 46 s each on 4 vCPUs (AMD EPYC)."]}}